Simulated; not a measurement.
{"formula": "Ba2Pd3InGa4", "space_group": "P-4m2", "property": "orbital make-up of the electronic states", "method": {"name": "r²SCAN, with Löwdin's projections of the states", "program": "our DFT code", "known_error": "In our tests on 61 crystals, our DFT code and VASP agreed within 0.05 eV on a centre and 1 point on a share nine times in ten, but another choice of orbitals often changes a share by 10 to 60% of itself, and typically moves a centre by 0.1 eV, or by 0.3 for an early metal's d and 0.7 for a metal's p."}, "notes": ["Our DFT code projects the states on free atoms' orbitals, made orthogonal by Löwdin's method, and our own script averages over energy, so counts and shares are approximate.", "A shell's centre is the mean energy of the middle 80% of its filled states, over all its element's atoms, and its marks are the means around their 10% and 90% points. Its count includes its share of the bonds, so a formally empty shell has one too.", "Energies are from the Fermi level, and states are counted down to −12 eV, or −17 for Ba 5p, In 5s, In 5p, Ga 4s and Ga 4p. A shell may have gaps between its marks, so its centre is a mean and needn't be a level. Weight in a distant band can pull a mark far out, and the centre too.", "Densities of states are of both spins, and are converged to about 5%, except beside narrow peaks and in dips. Those at the Fermi level are averaged over about 0.1 eV, so beside a steep edge they take in its tail.", "The rest of the states lies in shells that aren't named, such as most elements' outer s, or in no orbital, as between the atoms. Most metals' empty p shells aren't projected on, so their neighbours' counts and shares take in part of that weight.", "The empty d shell of Ba is projected on for the shares, and not for the counts.", "The d shell of Ba is wide enough to take in part of the neighbours' states, so its weight at the Fermi level can be too high.", "These states are calculated without spin–orbit coupling, which would split Ba 5p and In 5p."], "values": {"filled_shells": {"Ba 5p": {"electrons_per_atom": 5.9, "centre_eV": -13.4, "lower_mark_eV": -13.6, "upper_mark_eV": -12.2}, "Pd 4d": {"electrons_per_atom": 9.4, "centre_eV": -3.09, "lower_mark_eV": -4.3, "upper_mark_eV": -1.9}, "In 5s": {"electrons_per_atom": 1.1, "centre_eV": -5.93, "lower_mark_eV": -8.5, "upper_mark_eV": -1.7}, "In 5p": {"electrons_per_atom": 2.3, "centre_eV": -3.22, "lower_mark_eV": -7.9, "upper_mark_eV": -0.5}, "Ga 4s": {"electrons_per_atom": 1.3, "centre_eV": -6.12, "lower_mark_eV": -8.2, "upper_mark_eV": -1.5}, "Ga 4p": {"electrons_per_atom": 2.2, "centre_eV": -2.57, "lower_mark_eV": -7.2, "upper_mark_eV": -0.3}}, "states_at_the_fermi_level_per_eV_per_atom": 0.68, "mean_states_per_eV_per_atom_in_ranges_from_the_fermi_level": {"−1.5 to 0 eV": 0.46, "−0.3 to 0 eV": 0.56, "0 to 0.3 eV": 0.61, "0 to 1.5 eV": 0.45}, "shares_at_the_fermi_level_percent": {"Ga 4p": 49, "Ba 5d": 22, "Pd 4d": 13, "In 5p": 6, "Ga 4s": 3, "the rest": 7}, "states_at_the_fermi_level_per_eV_per_atom_of_its_element": {"Ba 5d": 0.74, "Pd 4d": 0.3, "In 5s": 0.025, "In 5p": 0.39, "Ga 4s": 0.055, "Ga 4p": 0.84}}, "structure": {"cell": {"a": 4.527, "c": 10.873}, "sites": [["Ba", "2g", 0, 0.5, 0.2563], ["Pd", "1a", 0, 0, 0], ["Pd", "2g", 0, 0.5, 0.616], ["In", "1b", 0.5, 0.5, 0], ["Ga", "1c", 0.5, 0.5, 0.5], ["Ga", "1d", 0, 0, 0.5], ["Ga", "2g", 0, 0.5, 0.8605]], "relaxed_in": "r²SCAN", "starting_structure": "a calculated one from the Alexandria database"}, "ground_state": {"method": "r²SCAN", "program": "our DFT code", "energy_above_hull_meV_per_atom": 66, "magnetic_order": "none"}, "notes_on_the_results": {"notes": ["Within 1.5 eV of the Fermi level the density of states, per eV and atom and averaged over about 0.1 eV, is highest (0.69) at +0.05 eV. Within 1.5 eV of the Fermi level it is lowest (0.35) at the upper end of that range."]}, "run_times": {"this_property": ["Our DFT code, r²SCAN single point with density of states, 2 runs (10 atoms, 256 k-points, 1,350-point k-mesh for the density of states): 35 to 41 s each on 16 vCPUs (AMD EPYC).", "Of these, the runs added for the analysis of the shells (methods run: r²SCAN) used 9.3 vCPU-minutes.", "Of these, the runs added for the analysis of the Fermi level (methods run: r²SCAN) used 11 vCPU-minutes.", "A calculation may also rest on runs that weren't added for it."]}}